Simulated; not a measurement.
{"formula": "Sc2Nb3Si4", "space_group": "Pnma", "property": "Bader charges", "method": {"name": "r²SCAN, with Bader's analysis of the density", "program": "our DFT code", "known_error": "In our tests on over 100 crystals, our DFT code's and VASP's mean charges of an element differed by 0.01 e in the median, and by about 0.3 e at most, in perchlorates, where our DFT code's match a calculation with all the electrons."}, "notes": ["Sites are numbered by element in the order of the structure's list, and are given only where an element's atoms differ by 0.05 e or more.", "A Bader charge is not an oxidation state: in a salt it's usually smaller, and in an alloy it also counts how the atoms share the space.", "Our own script averages the atoms' charges, and gives any maximum of the density on a bond between two like atoms of a non-metal or metalloid to those atoms.", "Electrons between the atoms, as in an electride, count as an atom's unless the density has a maximum there."], "values": {"mean_charges_e": {"Sc": 1.53, "Nb": 0.76, "Si": -1.33}, "charges_of_unlike_sites_e": {"Nb1": 0.71, "Nb2": 0.78, "Si1": -1.3, "Si2": -1.28, "Si3": -1.37}, "mean_basin_volumes_Å3": {"Sc": 11.2, "Nb": 15.6, "Si": 20.5}}, "structure": {"cell": {"a": 6.697, "b": 13.108, "c": 6.894}, "sites": [["Sc", "8d", 0.0028, 0.0963, 0.1744], ["Nb", "4c", 0.3383, 0.25, 0.9943], ["Nb", "8d", 0.1635, 0.1253, 0.6761], ["Si", "4c", 0.2061, 0.25, 0.3646], ["Si", "4c", 0.4603, 0.25, 0.6131], ["Si", "8d", 0.1671, 0.5392, 0.4677]], "relaxed_in": "r²SCAN", "starting_structure": "a calculated one from the Materials Project"}, "ground_state": {"method": "r²SCAN", "program": "our DFT code", "energy_above_hull_meV_per_atom": 0, "magnetic_order": "none"}, "run_times": {"this_property": ["Our DFT code, r²SCAN single point with Bader charges (36 atoms, 144 k-points): 47 s on 16 vCPUs (AMD EPYC)."]}}